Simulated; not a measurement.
{"formula": "ZrCr2", "space_group": "Fd-3m", "property": "relaxed structure and ground state", "method": {"name": "MS2", "program": "VASP 6.6.1", "in_general": "The crystal is relaxed with density functional theory in VASP, a plane-wave PAW code, using MS2, a meta-GGA functional, with spin. DFT starts from a learned potential's guess (PET-MAD or PET-OMat) where that lies near the starting structure, and from the starting structure too where the guess goes far. A few collinear magnetic orders are tried wherever a moment survives, and the relaxation keeps the starting symmetry unless such an order lowers it. All this is at 0 K, for perfectly ordered crystals, without zero-point energy, spin–orbit coupling, a Hubbard U or long-range dispersion forces. VASP gives the energies, forces and stresses, and our own optimiser moves the atoms and the cell, with the stress corrected for the finite cutoff. In our tests, runs on one structure settled in states up to 0.17 eV per atom apart, and volumes were up to 8% too small."}, "structure": {"origin_choice": 2, "cell": {"a": 7.085}, "sites": [["Zr", "8a", 0.125, 0.125, 0.125], ["Cr", "16d", 0.5, 0.5, 0.5]], "relaxed_in": "MS2", "starting_structure": "a measured one from the Crystallography Open Database", "before_relaxation": {"space_group": "Fd-3m", "origin_choice": 2, "cell": {"a": 7.215}, "sites": [["Zr", "8a", 0.125, 0.125, 0.125], ["Cr", "16d", 0.5, 0.5, 0.5]]}}, "values": {"volume_Å3_per_atom": 14.82, "density_g_per_cm3": 7.29, "formation_energy_eV_per_atom": 0.136, "band_gap_eV": 0.0, "magnetic_order": "none"}, "measured": ["Measured at an unlisted temperature: a = 7.215 Å (Doklady Akademii Nauk SSSR 161, 1378, 1965; COD 1524738). The relaxed volume is 5.3% smaller."], "notes_on_the_results": {"notes": ["Relaxed ZrCr₂: space group Fd-3m, 6 atoms in the primitive cell, 14.82 Å³ per atom, 7.29 g/cm³", "Neighbours: Zr has 12 Cr at 2.94 Å and 4 Zr at 3.07 Å. Cr has 6 Cr at 2.50 Å and 6 Zr at 2.94 Å [icosahedron].", "Formation energy: 0.136 eV per atom, from hcp Zr (space group P6_3/mmc) and antiferromagnetic bcc Cr (space group Im-3m).", "Magnetism: no moments.", "This is the lowest state found from 11 collinear starts (one more did not converge). On the structure relaxed from parallel spins, rougher runs with fewer k-points give the states these energies in meV per Cr, by the share of Cr–Cr pairs that are opposed: no moments, 0; 2/3 at 2.50 Å (0.2 μB on Cr), +0.5.", "Band gap (MS2): none, so it is a metal. The density of states at the Fermi level, averaged over about 0.1 eV, is 0.61 per eV per atom."]}, "run_times": {"this_calculation": ["VASP, MS2 single point, 15 runs: from 2.2 min (6 atoms, 7×7×7 k-mesh, light settings) to 97 min (12 atoms, 216 k-points, spin-polarised, light settings) on 4 vCPUs, summing to 4.4 h.", "VASP, MS2 single point, 3 runs (spin-polarised): from 14 min (12 atoms, 256 k-points, light settings) to 17 min (6 atoms, 8×8×8 k-mesh) on 16 vCPUs, summing to 47 min.", "The learned potential PET-OMat, finite-difference Hessian to precondition DFT's relaxation, 7 runs: from 7 s (6 atoms) to 14 s (12 atoms) on 4 vCPUs, summing to 69 s.", "VASP, MS2 relaxation, 7 runs: from 3.8 min (6 atoms, 6×6×6 k-mesh, 3 steps) to 3.7 h (12 atoms, 96 k-points, spin-polarised, 9 steps) on 16 vCPUs, summing to 8.3 h.", "VASP, MS2 single point, with its SCF unconverged, 2 runs (12 atoms, 108 k-points, spin-polarised, light settings): 3.7 to 5.5 h each on 4 vCPUs.", "VASP, check of an input that wasn't run, unfinished: 3 s on 4 vCPUs (AMD EPYC).", "VASP, MS2 single point with band energies (6 atoms, 8×8×8 k-mesh, bands at 68 k-points): 16 min on 4 vCPUs (AMD EPYC).", "Together these used 201 vCPU-hours."]}}